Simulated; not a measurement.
{"formula": "GeS", "space_group": "Pnma", "property": "relaxed structure and ground state", "method": {"name": "r²SCAN+rVV10", "program": "dft", "in_general": "The crystal is relaxed with density functional theory in a plane-wave PAW code, using r²SCAN+rVV10, with spin. That is r²SCAN, a meta-GGA functional, with the nonlocal rVV10 term for dispersion forces. DFT starts from a learned potential's guess (PET-MAD or PET-OMat) where that lies near the starting structure, and from the starting structure too where the guess goes far. A few collinear magnetic orders are tried wherever a moment survives, and the relaxation keeps the starting symmetry unless such an order lowers it. All this is at 0 K, for perfectly ordered crystals, without zero-point energy, spin–orbit coupling or a Hubbard U."}, "values": {"volume_Å3_per_atom": 21.08, "density_g_per_cm3": 4.12, "formation_energy_eV_per_atom": -0.28, "cohesive_energy_eV_per_atom": 3.85, "band_gap_eV": 1.29, "least_direct_gap_eV": 1.29, "magnetic_order": "none"}, "structure": {"cell": {"a": 10.574, "b": 3.604, "c": 4.424}, "sites": [["Ge", "4c", 0.1244, 0.25, 0.1302], ["S", "4c", 0.3476, 0.25, 0.9902]], "relaxed_in": "r²SCAN+rVV10", "starting_structure": "a measured one from the Crystallography Open Database", "before_relaxation": {"space_group": "Pnma", "cell": {"a": 10.47, "b": 3.641, "c": 4.297}, "sites": [["Ge", "4c", 0.122, 0.25, 0.127], ["S", "4c", 0.3491, 0.25, 0.9989]]}}, "measured": ["Measured at an unlisted temperature: a = 10.470 Å, b = 3.641 Å and c = 4.297 Å (Bissert and Hesse, Acta Crystallographica B 34, 1322, 1978; COD 2107064). The relaxed volume is 2.9% larger. In the measured cell, the relaxed fractional coordinates put every atom within 0.05 Å of its measured place."], "notes_on_the_results": {"notes": ["Relaxed GeS: space group Pnma, 8 atoms in the primitive cell, 21.08 Å³ per atom, 4.12 g/cm³", "Neighbours: Ge has 3 S (2 at 2.42 and 1 at 2.44 Å) [GeS₃ trigonal pyramid]. S has 3 Ge (2 at 2.42 and 1 at 2.44 Å). The shortest Ge–Ge distance is 3.39 Å.", "The strongest bonds, judged by their lengths, form layers, and the shortest contact between those is Ge–S at 3.38 Å.", "Formation energy: −0.280 eV per atom, from Ge (space group Fd-3m) and orthorhombic S₈ (space group Fddd).", "Magnetism: no moments survive from a start with parallel spins.", "Band gap (r²SCAN+rVV10): 1.29 eV, direct, at Γ."]}, "run_times": {"this_calculation": ["r²SCAN+rVV10 single point (8 atoms, 60 k-points, spin-polarised): 14 s on 4 vCPUs (AMD EPYC).", "r²SCAN+rVV10 relaxation (8 atoms, 60 k-points, 11 steps): 66 s on 4 vCPUs (AMD EPYC).", "r²SCAN+rVV10 relaxation (8 atoms, 240 k-points, 8 steps): 17 s on 16 vCPUs (AMD EPYC).", "r²SCAN+rVV10 single point with band energies, 2 runs (8 atoms, 60 k-points): 6 s (bands at 14 k-points) and 11 s (bands at 100 k-points) on 4 vCPUs (AMD EPYC).", "Together these used 11 vCPU-minutes."]}}